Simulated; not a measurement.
{"formula": "Mg3CoPd12", "space_group": "P4/mmm", "property": "magnetic ground state among collinear orders", "method": {"name": "r²SCAN", "program": "dft", "known_error": "On metals of V to Ni other than oxides and halides in our tests, it told rightly whether a magnet has a net moment or is an antiferromagnet in 82 of 96, made strong magnets' net moments 14% too large on average, and gave moments to 13 of 22 that have no magnetic order. Its competing phases and elements may have used any of our builds. Put on one zero, their energies agreed within 0.13 meV per atom in nine of ten, but about one magnetic run in fifty ended in another state."}, "notes": ["The moments are spins alone, and a site's is that within a sphere whose radius is about 0.4 of its atom's shortest bond.", "A label such as Pd5 counts that element's sites, in the structure's order.", "r²SCAN puts the magnetic metals Cr, Fe and Co too low in energy beside many of their compounds, so one that has been made can seem unstable, most of all where that element is among its competing phases.", "Plain r²SCAN's moments in the antiferromagnetic metals that we tested were about right where the measured ones are large, but 1 to 2 μB too high where those are about 2 μB or less. Plain r²SCAN also gives moments, small or large, to many metals that have no magnetic order."], "caution": "Some of these results are doubtful; see the notes after them.", "structure": {"cell": {"a": 3.907, "c": 15.671}, "sites": [["Mg", "1a", 0, 0, 0], ["Mg", "2g", 0, 0, 0.2533], ["Co", "1b", 0, 0, 0.5], ["Pd", "1c", 0.5, 0.5, 0], ["Pd", "1d", 0.5, 0.5, 0.5], ["Pd", "2h", 0.5, 0.5, 0.2535], ["Pd", "4i", 0, 0.5, 0.1268], ["Pd", "4i", 0, 0.5, 0.3802]], "relaxed_in": "r²SCAN", "starting_structure": "a calculated one from the Alexandria database"}, "values": {"magnetic_order": "antiferromagnetic", "kind_of_order_is_decided_in_this_method": true, "net_moment_μB_per_formula_unit": 0.0, "site_moments_μB": {"Co": [2.38, -2.38], "Pd5": [0.06, -0.06, 0.0]}, "list_of_orders": [{"order": "the ground state's order (spins opposed in half of the Co–Co pairs at 3.89 Å and none at 15.76 Å)", "energy_meV_per_magnetic_atom": -23}, {"order": "spins opposed in half of the Co–Co pairs at 3.89 Å and all at 15.76 Å", "energy_meV_per_magnetic_atom": -22}, {"order": "parallel spins", "energy_meV_per_magnetic_atom": 0}, {"order": "spins opposed in none of the Co–Co pairs at 3.89 Å and all at 15.76 Å", "energy_meV_per_magnetic_atom": 9.2}, {"order": "spins opposed in all of the Co–Co pairs at 3.89 Å and none at 15.76 Å", "energy_meV_per_magnetic_atom": 19.2}]}, "ground_state": {"method": "r²SCAN", "program": "dft", "energy_above_hull_meV_per_atom": 22}, "notes_on_the_results": {"notes": ["By their coarse meshes of k-points, the list's energies can be several meV off.", "Spins are opposed in half of the Co–Co pairs at 3.91 Å and in all at 5.53 Å. The spins form alternating (100) layers, 3.9 Å apart.", "This is the lowest state found from seven collinear starts. The list's distances and energies, per Co, are from rougher runs with fewer k-points, on the structure relaxed from parallel spins. With the two compared states relaxed and with the full k-points, this state lies 20 meV per Co below parallel spins. The list leaves out further states, from +34 up.", "In its magnetic order, a distortion strains the crystal by up to 0.2%, which is averaged out in the structure that is given."]}}